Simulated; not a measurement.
{"formula": "YMgIrPd", "space_group": "F-43m", "property": "Mössbauer parameters", "of": {"nucleus": "193Ir"}, "method": {"name": "r²SCAN", "program": "dft", "known_error": "In our tests its isomer shifts missed 7 measured ones by 0.12 mm/s on average, of a range of 2.5, but none was in an alloy."}, "notes": ["The parameters are for atoms at rest. They are calculated with harder PAW data than usual. Velocities are for the γ ray of 73 keV.", "The isomer shift is against Ir metal, from the density at the nucleus by a straight line that is fitted to the measured shifts of 7 sites. So few sites make the known error itself unsure, and five of them are complex ions, which we calculated in salts of our own choice.", "The values leave out spin–orbit coupling."], "structure": {"cell": {"a": 6.617}, "sites": [["Y", "4a", 0, 0, 0], ["Mg", "4b", 0.5, 0.5, 0.5], ["Ir", "4c", 0.25, 0.25, 0.25], ["Pd", "4d", 0.75, 0.75, 0.75]], "relaxed_in": "r²SCAN", "starting_structure": "a calculated one from the Alexandria database"}, "values": {"sites": {"Ir": {"isomer_shift_mm_per_s": 1.21, "quadrupole_splitting_mm_per_s": 0}}}, "ground_state": {"method": "r²SCAN", "program": "dft", "energy_above_hull_meV_per_atom": 84, "magnetic_order": "none"}, "notes_on_the_results": {"notes": ["By Löwdin's projections, Ir's d orbitals hold 8.39 electrons. These counts move charge from anions to cations, so they compare only between sites with like neighbours, and to about 0.03 electron."]}, "run_times": {"this_property": ["r²SCAN single point with electric field gradients, 2 runs (4 atoms, 800 eV cutoff): 56 s (5,488 k-points) and 1.9 min (24×24×24 k-mesh) on 4 vCPUs (Intel Xeon).", "r²SCAN single point (4 atoms, 14×14×14 k-mesh): 13 s on 4 vCPUs (Intel Xeon).", "Together these used 12 vCPU-minutes."]}}